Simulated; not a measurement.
{"formula": "LaTiO3", "space_group": "Pm-3m", "property": "surface energy and work function", "of": {"face": "(2 1 0)", "terminations": ["O (out of TiO2), with LaO at 0.88 Å beneath it as cut", "TiO (out of TiO2), with LaO at 0.88 Å beneath it as cut"]}, "method": {"name": "r²SCAN on a slab", "program": "dft", "known_error": "In our r²SCAN tests, work functions were 0.2 eV too low on average and up to 0.7 (37 faces of 16 crystals), and five elements' mean surface energies within 21% of measurement; compounds' are untested."}, "notes": ["The surface stress is rough: in our test on one face of a metal, it went from 0.8 to 1.9 N/m with the mesh and the thickness.", "The cut shares one plane's atoms unevenly between the two sides, and a face that ends in a whole plane can have very different values.", "The cut breaks 28.9 La–O (2.78 Å) and 8.7 Ti–O (1.97 Å) bonds per nm², for the two new faces together.", "The slab's two sides differ, so its energy and stress are their means, and any pair of numbers is in the order of the terminations.", "The slab's atoms weren't shaken in DFT, so any distortion that orders the orbitals at the face may have been missed. In our tests with a U on six faces whose ions have a choice of orbitals, shaking lowered two surface energies, by 12 and 23%.", "The slab is bare and stoichiometric. A learned potential (PET-OMat) chose its cut and starting positions, from which r²SCAN relaxed it, with its middle held. A reconstruction may have been missed, and no other thickness was tried.", "The remaining notes are on the crystal's structure and ground state.", "A real form can lie above another if it is made at high pressure or temperature. DFT can also misrank two forms, as r²SCAN puts rutile above anatase, and hcp Co above bcc."], "caution": "Some of these results are doubtful; see the notes after them.", "values": {"mean_surface_energy_J_per_m2": 1.34, "work_function_eV": [2.5, 2.76], "mean_tensile_surface_stress_averaged_over_directions_N_per_m": 2.0, "outer_atoms_move_out_from_slab_middle_A": [{"O": -0.32}, {"Ti": -0.08, "O": 0.08}]}, "structure": {"cell": {"a": 3.933}, "sites": [["La", "1a", 0, 0, 0], ["Ti", "1b", 0.5, 0.5, 0.5], ["O", "3c", 0, 0.5, 0.5]], "relaxed_in": "r²SCAN", "starting_structure": "a calculated one from the Materials Project", "slab": {"atoms": 30, "thickness_A": 10.6, "surface_cell": {"a": 3.93, "b": 8.8, "gamma": 90.0}}}, "ground_state": {"method": "r²SCAN", "program": "dft", "energy_above_hull_meV_per_atom": 42, "magnetic_order": "none"}, "notes_on_the_results": {"notes": ["In r²SCAN+U (U = 1.4 eV on Ti) the crystal is a metal. Here it's relaxed and cut without the U, which our slabs keep only for closed shells, or for magnets with a clear gap. The slab's d or f electrons may still have settled in other orbitals than the crystal's, which isn't checked directly.", "Another cut of this face gives 1.36 J/m², as the mean of its two sides.", "Another cut of this face gives 1.44 J/m².", "The remaining notes are on the crystal's structure and ground state.", "The crystal lies 42 meV per atom above another structure of this formula, a measured one (COD 1532652) in space group Pnma."]}, "run_times": {"this_property": ["The learned potential PET-OMat, first guess at the structure, which DFT may not use (5 atoms): 9 s on 4 vCPUs (Intel Xeon).", "The learned potential PET-OMat, screening and relaxations of candidate slabs, 4 runs (at most 112 atoms): from 70 s (1 face) to 4.2 min (7 faces) on 16 vCPUs, summing to 8.9 min.", "r²SCAN relaxation in a fixed cell, 7 runs (cell with vacuum): from 94 s (30 atoms, 50 k-points, 9 steps) to 3.2 min (35 atoms, 42 k-points, 14 steps) on 16 vCPUs (AMD EPYC), summing to 15 min.", "r²SCAN single point, 9 runs: from 46 s (10 atoms, 1,855 k-points) to 2.0 min (90 atoms, 35 k-points, cell with vacuum) on 16 vCPUs (AMD EPYC), summing to 12 min.", "r²SCAN single point, 3 runs (5 atoms): from 31 s (3,710 k-points) to 45 s (3,280 k-points) on 4 vCPUs (AMD EPYC), summing to 1.9 min.", "Together these used 9.8 vCPU-hours.", "These runs were for 7 cuts of its faces together."]}}